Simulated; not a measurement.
{"formula": "HfZrGe2", "space_group": "Pmc2_1", "property": "optical response and colour of a metal", "method": {"name": "r²SCAN", "program": "dft", "known_error": "In our tests on 21 metals, its reflectance near 633 nm missed the measured one by 4 percentage points in the median, but by 19 to 28 in copper, TiN and AuAl₂, and in an earlier test by 38 in VN."}, "notes": ["The spectrum is that of independent particles, without local fields or spin–orbit coupling. The free electrons' damping isn't calculated, but taken as 0.1 eV. The transitions between bands are smeared by 0.1 eV, and their lifetimes, which would smooth peaks and dips, are left out.", "A reflectance is a flat surface's at normal incidence, and the colour is that of its mirror reflection in daylight. They and ε are means over polarisations. The film is free-standing and has that mean ε, and the sunlight is AM1.5G. The sphere is far smaller than the wavelength, and a value for a range is a mean over photon energy.", "The lowest plasmon is taken as the first energy at which ε₁ rises through zero with an ε₂ under 2, or under 5 if that zero is sharp. The strongest peak of energy loss can lie far higher. Over 8 eV ε₁ often grazes zero, so the plasmon can be many eV wide, and another zero could have counted. Its energy hasn't been tested against measurement."], "values": {"unscreened_plasma_energy_of_free_electrons_eV": 2.49, "least_unscreened_plasma_energy_over_polarisations_eV": 2.42, "polarisation_of_plasmon_and_onset": "none, as they are those of the mean ε", "lowest_plasmon_eV": 18.03, "interband_onset_eV": null, "reflectance_percent": {"450 nm": 45, "550 nm": 48, "633 nm": 51, "650 nm": 52}, "permittivity_at_633_nm": {"ε1": 2.0, "ε2": 19}, "interband_ε2": {"0.5 eV": 73, "0.75 eV": 56, "1 eV": 36, "1.25 eV": 32, "1.5 eV": 25, "2 eV": 19, "3 eV": 14, "5 eV": 12}, "colour_CIELAB": {"L*": 75, "a*": 2, "b*": 4, "C*": 4}, "sunlight_absorbed_by_an_opaque_piece_percent": 45, "daylight_through_a_10_nm_film_percent": 26, "width_of_hyperbolic_range_eV": 0.0, "absorption_of_a_small_sphere_in_water_um2_per_um3": {"400 to 700 nm": 14, "700 to 1350 nm": 5.1}, "mean_interband_ε2_from_800_to_2500_nm": 42}, "structure": {"cell": {"a": 3.912, "b": 5.371, "c": 7.033}, "sites": [["Hf", "2a", 0, 0.1166, 0], ["Zr", "2b", 0.5, 0.3822, 0.3543], ["Ge", "2a", 0, 0.4049, 0.6289], ["Ge", "2b", 0.5, 0.0956, 0.7254]], "relaxed_in": "r²SCAN", "starting_structure": "a calculated one from the Alexandria database"}, "ground_state": {"method": "r²SCAN", "program": "dft", "energy_above_hull_meV_per_atom": 15, "magnetic_order": "none"}, "notes_on_the_results": {"notes": ["The free electrons' plasma energy is 2.49 eV (2.5 along a, 2.6 along b and 2.4 along c). The mean ε₁ first rises through zero at 0.29 eV, but with an ε₂ of 119 that is too damped to count as a plasmon. The lowest zero that is sharp, or has little loss, is the plasmon at 18.03 eV.", "The mean ε₂ of the transitions between bands is already over 1 at 0.3 eV, the lowest energy that is looked at, so no onset is given. A clear window, in which it stays under 1 just above the plasmon, is looked for only where the plasmon lies under 5 eV.", "At 633 nm, depending on the polarisation, it reflects 48% along a, 53% along b and 53% along c, a contrast of 5 points.", "The absorption of a small sphere of it in water has no strong, clear peak between 0.5 and 5 eV, but rises to 42 μm² per μm³ by 5 eV. The sphere's plasmon needs ε₁ near −3.5 and a small ε₂.", "From 4.29 eV to 5.27 eV, ε₁ is negative for one polarisation and positive for another, and that is the widest of several such stretches. But to count as hyperbolic it has to be larger in size than ε₂ in both, and no such range is 0.05 eV wide. Within that stretch it comes nearest at 5.00 eV, where ε is 0.51 + 11i along a, 1.8 + 12i along b and −0.64 + 11i along c."]}, "run_times": {"this_property": ["r²SCAN single point with independent-particle optics (8 atoms, 384 k-points, 192-point k-mesh for the optics, 131 bands, k·p interpolation between the k-points): 1.8 min on 4 vCPUs (AMD EPYC)."]}}